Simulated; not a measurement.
{"film": "Ir", "face": "Ir(111)", "precursor": "IrH(CO)4", "co_reactants": ["CH3OH"], "about": "A calculated cycle of thermal atomic layer deposition (ALD), in growth on one face of the film itself, so it says nothing of nucleation on another material. Its values are calculated, and use a measurement only where they say so. The precursor and the process may never have been tried, and volatility wasn't calculated. * marks an adsorbed species, (g) a gas and (s) a solid. Formulas show which atoms are joined, and no multiple bonds.", "caveat": "In rev-vdW-DF2's tests of this slab with Cl, CO and an adatom, a finer k-mesh than the energies' moved an energy of adsorption by up to 0.02 eV (1.0%), a wider cell (where the site was the same) by 0.05 eV (2.3%), and more held layers by 0.06 eV (2.9%), where the percentages are of those energies' mean size.", "series": ["Thermal ALD on Ir(111) with CH3OH, in which the metal's precursor changes", "Thermal ALD on Ir(111) from IrH(CO)4, in which the co-reactant changes", "Thermal ALD from IrH(CO)4 and CH3OH, in which the film or its face changes"], "conditions": "IrH(CO)4 at 10 Pa for 2 s, then CH3OH at 100 Pa for 10 s, each followed by 5 s in vacuum.", "method": {"slab": "The slab was cut from the crystal at rev-vdW-DF2's lattice (a = 3.859 Å), and is 11.1 Å thick, with its lowest 67% of atoms held.", "dft": "Plane-wave PAW DFT in our DFT code. Each adsorbed fragment and each step was calculated alone on a slab about 11 to 14 Å wide. Learned potentials proposed poses and paths, and rev-vdW-DF2 gave the structures and the adsorbates' harmonic vibrations. r²SCAN+rVV10, optB88-vdW and RPBE are single points on those. optB88-vdW is close kin to rev-vdW-DF2, so their agreement shows little. RPBE has no dispersion, and can leave a molecule unbound on those structures, which acts as a false barrier to its landing, so its kinetics means little for bulky precursors.", "network": "The steps were listed by rule: the loss of each ligand, the scissions of small fragments, chosen transfers of H and of ligands, and the ways to volatile products. A step outside that list may be faster. A metal complex or silane that any of our cycles doses is taken only in the pose in which it lands, even where a step makes it on the face. Some have a form that is lower by 0.2 to about 2 eV, so such a step can be far too slow. No step here joins C* to C2*, which can matter. ", "rates": "Harmonic transition-state theory, on the adsorbates' own modes less a saddle's lowest, with those under 50 cm⁻¹ raised to that, and ideal gases with their full entropy. There's no tunnelling, and equivalent paths count once. Diffusion and a molecule's landing in its adsorbed state are assumed to have no barrier. An atom joins or leaves a solid, with no barrier, as a bare adatom. On a flat face a lone one usually lies well above the solid, so the last ligand may leave more easily at a real step or island. A metal atom can also do so with one of the face's O, as at a kink, and in a further run with one halogen. Either can give etching, which may or may not be real. Where DFT's layers of a compound film's own elements, or of Al or Zn, gather into islands, atoms also pass straight between those and the solids, which can speed etching as well as growth, though a step's values are a lone adatom's. Other atoms first have to leave theirs.", "simulation": "Our own mean-field rate equations, with 15 sites a nm² and nothing fitted to measurements, ran from the clean face for up to 100 cycles. Residues can go on building up for thousands, so even a growth that isn't marked as still changing may later fall, or stop. By-products never return, one with a metal, Si or B but no C or H leaves no faster than its vapour pressure in that functional allows (where it isn't also a reactant, and the calculated solids and 100 Pa of O2 can make it up; RPBE's is often many powers of ten above the others', and can give false etching), and the face keeps its structure. In a cycle, residues stay on top and block the face, and a solid that their chemical potentials favour is only noted. The precursor was also run by itself, on the steps that all its cycles on this face share, and once more with its metal's carbides, nitrides, oxides and phosphides free to grow and one atomic layer of the film within reach. Any carbon of its own can also become graphite, with no barrier, in a third such run, and in no other. In those three its own O, and its N except on a nitride, are crowded as its other fragments are. No other solid has a surface of its own, so the model can miss the growth of an oxide that ends a real window. The cycles ended sooner only where they repeated exactly, or were very slow to integrate. Any others are marked as still changing if their deposit varied by over 5% plus 0.005 atoms a nm² in the last 30, unless they swing. A swing's mean can depend on the time steps. Bare foreign adatoms that are under 1e-20 a site name no solid, unless the face also holds islands of them, or bare carbon chains.", "crowding": "A fragment's binding weakens as in DFT's layers of it, or of one with the same two or more atoms other than H, and steeply beyond the densest, which a small cell can make too sharp for a large ligand. Any other, and NH3, is raised by the layer's spreading pressure times its van der Waals footprint, and if it's volatile by at most its binding. Any attraction in DFT's layers is left out, unless single atoms gather into islands. A gas with a calculated vapour pressure counts as volatile above 1e-4 Pa, a sharp switch that can itself start or stop the growth. Only this cycle's own layers lend their curves, so another cycle on this face may crowd the same fragment differently. A molecule that may lie on top of the layer takes almost no room, so one that evaporates slowly can pile up past a layer. A metal complex's saddle is raised as its reactants are, and any other by the mean of its two sides. There are no hydrogen bonds between unlike species, so NH3 and H2O are hindered too much. In 5678 of our rev-vdW-DF2 calculations of a fragment or a saddle in a layer of another, made after this rule was chosen, the mean rise was 0.52 eV, and 0.80 eV by this rule, whose mean error was 0.50 eV (77% of the rises' mean size). 40% of those layers were of O, CO, Cl or F, and 75% on pure metals. A full layer can jam, since a step's products need their whole size in it, which can give a false lack of growth. Growth can be very sensitive to those sizes: making one residue 7% smaller cut one cycle's a hundredfold, and giving fragments that differ only in H their own sizes, in place of one, moved some onsets by over 200 K, in several functionals alike. The model also assumes that H crowds only H, that bare metal atoms crowd only each other, that a co-reactant's own O, N, halogen, Si, B, Al or Zn species crowd only each other (but for O beside a halide or oxide precursor), and that all the rest crowd each other. In DFT's layers those groups do crowd each other. The assumption stands in for a real layer's defects and for reactions on top of it, so the groups' amounts can add up to more than a real face holds. One further run has a single group."}, "checks_against_measurements": ["This model missed our pass mark against published processes (70% of each outcome right, and temperatures within 50 K, better than guessing their median and 75% in order). So did an earlier version, whose cases guided its changes. It ran at its own doses, on flat faces, and is fitted to no case, but wasn't built blind to any. Growth counted, self-limited or not, at any temperature that the paper tried, unless one foreign solid stayed favoured. The figures are rev-vdW-DF2's. Its new cases are too few for a pass. Of 6 processes that grew the metal, it grew it in 3, but all of those are just old cases with one more dose. In 6 that grew an oxide or a nitride, it grew no metal, but nothing else either. For 7 precursors, its temperatures of decomposition were a mean 219 K from the published ones (42% of the absolute temperature; +162 K with its sign), or 120 K (23%; +40 K) if their carbon can become graphite, against 85 K for guessing their median. Many of the published ones are only upper bounds, and one is disputed. On the old cases, which are no test of the changes, it grew the metal in 19 of the 24 that did (RPBE in 4, and rev-vdW-DF2 in 2 if every adsorbate crowds every other), and wrongly in 3 of the 11 that didn't. It was off by 78 K (16%; +58 K) in 18 lowest reported temperatures of growth, against 47 K for guessing, and by 267 K (50%; +255 K) in 8 of decomposition, or 126 K (24%; +37 K) with graphite, against 86 K. Temperatures outside 50 to 650 °C count as those ends, and without graphite 9 of the 15 precursors didn't decompose below 650 °C. Most of the processes that grew the metal burn the ligands of Ru, Rh or Ir, and none confirms the model's growth from a chloride, or of a silicide or an aluminide.", "Against the tabulated enthalpies of 26 whole reactions of 12 precursors (halides, carbonyls and RuO₄), for each molecule of precursor, the mean absolute error was 1.57 eV (47% of the mean size) in rev-vdW-DF2, 1.59 (47%) in r²SCAN+rVV10, 1.94 (57%) in optB88-vdW and 1.76 (52%) in RPBE. Every one was too far uphill in every method, so the methods' spread doesn't show this error. VASP repeated three of them in all but RPBE, and was a further 0.05 to 0.36 eV uphill (2% to 13% of the error). In rev-vdW-DF2, 93 differences between them of over 0.3 eV (5.1 on average) were 15% off, and 95% had the right sign. So rev-vdW-DF2 missed our pass mark (0.5 eV and 15%). For 3 that burn two precursors' ligands, the mean absolute error was 5.53 eV (8.9% of the mean size) in rev-vdW-DF2, 4.46 (7.1%) in r²SCAN+rVV10, 5.67 (9.1%) in optB88-vdW and 4.88 (7.8%) in RPBE. So rev-vdW-DF2 missed our pass mark (the same).", "Against 15 barriers of small molecules on Ru, Rh, Ir and NiAl, derived from measurements (three are those of functionals that match molecular beams, one of them RPBE), the mean absolute error was 0.41 eV (46% of the mean size) in rev-vdW-DF2, 0.50 (55%) in r²SCAN+rVV10, 0.35 (39%) in optB88-vdW and 0.16 (18%) in RPBE. On average rev-vdW-DF2 put the 7 from the gas 0.56 eV (77%) too low, the 5 splittings on the surface 0.29 eV (31%) too low and the 3 recombinations 0.28 eV (22%) too high. In rev-vdW-DF2, 29 differences between them of over 0.2 eV (0.87 on average) were 58% off, and 86% had the right sign. So rev-vdW-DF2 missed our pass mark (0.2 eV and 25%, with differences under 50% off and 85% right in sign). RPBE met it. Trends between faces are barely tested. No measured case had a halogen, a precursor or a large ligand, or was on Mo or a silicide.", "Against 9 binding energies of H, O and small molecules on Ru, Rh and Ir, derived from measurements, the mean absolute error was 0.33 eV (29% of the mean size) in rev-vdW-DF2, 0.49 (43%) in r²SCAN+rVV10, 0.33 (29%) in optB88-vdW and 0.29 (25%) in RPBE. In rev-vdW-DF2, all of them were too strong. RPBE's error is mostly that of NH₃ and two alkanes, which it binds too weakly or not at all. In rev-vdW-DF2, 7 differences between them of over 0.2 eV (0.61 on average) were 25% off, and 100% had the right sign. So rev-vdW-DF2 missed our pass mark (0.2 eV and 25%, with differences under 50% off and 85% right in sign). Trends between faces are barely tested. No measured case had a halogen, a precursor or a large ligand, or was on Mo or a compound."], "this_network": {"fragments": 42, "steps": {"with a saddle": 64, "with no saddle on their lowest proposed path": 2, "with an estimated top": 2, "dropped, since a fragment of theirs falls apart by itself": 1}, "layers": 10}, "how_steps_are_given": "Each functional's list is the reaction energy and the barrier (electronic, in eV), and log10 of the rate constant per second at 200, 300 and 400 °C. All are for the bare face, and count from reactants that lie apart, so crowding changes them. A rate is the constant times each reactant's coverage, and a landing's is for one site at its dose's pressure. The bonds and the prefactor are rev-vdW-DF2's, and the prefactor goes with the electronic barrier at 300 °C. The lists of fastest steps rank only scissions, chosen transfers and desorption, and not additions or most other reverse steps, which may be faster.", "cycle": {"simulation": "rev-vdW-DF2's at 75 °C", "outcome": "unlimited growth, with solid C favoured", "its last cycle's balance for each Ir atom, to two figures, without traces but with side reactions, which an endless supply of gas can make huge": "IrH(CO)4(g) → Ir(s) + 4 CO(g) + 0.5 H2(g)", "route": "One closed route along that cycle's net flows, for one unit of Ir. Others run beside it, so its net reaction needn't be the balance. On balance this route takes up no CH3OH.", "net": {"reaction": "IrH(CO)4(g) → Ir(s) + 4 CO(g) + 1/2 H2(g)", "electronic energy, and free energy at 200, 300 and 400 °C with each gas at 1 bar, in eV": {"rev-vdW-DF2": [2.59, 0.12, -0.35, -0.81], "r²SCAN+rVV10": [2.79, 0.32, -0.15, -0.61], "optB88-vdW": [2.49, 0.02, -0.45, -0.91], "RPBE": [2.6, 0.12, -0.34, -0.81]}, "agreement": "The functionals agree on the sign at 300 °C, where they differ by up to 0.30 eV, or 93% of its mean size.", "by_other_methods": {"about": "Enthalpy at 298 K, partly from measurement. The gases and the solid's free atoms are in each method, in Gaussians, with rev-vdW-DF2's vibrations. The atoms condense by their elements' measured enthalpies of sublimation (CRC Handbook, 2000), and a compound forms from its elements in rev-vdW-DF2. It has no spin–orbit coupling, whose lowering of a heavy atom would put deposition further downhill. No rate or simulation uses it. Against the tabulated enthalpies of 12 reductions of gaseous halides and oxides by H₂, the mean absolute error was 0.46 eV (20% of the mean size) in ωB97M-V, 0.55 (23%) in ωB97M(2) and 0.35 (15%) in CCSD(T). So ωB97M-V missed our pass mark (0.5 eV and 15%). On the 26 reactions by which the slabs' methods were checked, the mean absolute error was 0.72 eV (21% of the mean size) in ωB97M-V, 0.85 (25%) in ωB97M(2) and 0.32 (9.4%) in CCSD(T). On the 3 that burn ligands, the mean absolute error was 1.68 eV (2.7% of the mean size) in ωB97M-V, 1.68 (2.7%) in ωB97M(2) and 0.32 (2.1%) in CCSD(T) (on the 1 that gave a value). No scored case had Rh or Ir.", "enthalpy_at_25_°C_eV": {"CCSD(T)": 1.64, "ωB97M-V": 1.5, "ωB97M(2)": 2.29}}}, "doses": [{"dose": "IrH(CO)4", "sum": "IrH(CO)4(g) → Ir(s) + 4 CO(g) + 1/2 H2(g)", "steps": [{"step": "IrH(CO)4(g) → IrH(CO)2* + 2 CO*", "note": "No minimum was found for IrH(CO)4*, whose pieces stand for it.", "rev-vdW-DF2": [-4.91, 0.0, 3.7, 3.6, 3.6], "r²SCAN+rVV10": [-5.63, 0.0, 3.7, 3.6, 3.6], "optB88-vdW": [-4.89, 0.0, 3.7, 3.6, 3.6], "RPBE": [-3.58, 0.0, 3.7, 3.6, 3.6]}, {"step": "IrH(CO)2* + CO* → IrH(CO)3*", "rev-vdW-DF2": [0.48, 0.5, 7.1, 8.0, 8.7], "r²SCAN+rVV10": [0.54, 0.56, 6.4, 7.5, 8.2], "optB88-vdW": [0.51, 0.51, 7.0, 8.0, 8.6], "RPBE": [0.57, 0.57, 6.4, 7.4, 8.2], "bonds_at_the_saddle": "Ir–C 2.43 Å", "log10_prefactor": 12.4}, {"step": "IrH(CO)3* → Ir(CO)3* + H*", "rev-vdW-DF2": [-0.15, 0.12, 12.3, 12.5, 12.7], "r²SCAN+rVV10": [-0.14, 0.14, 12.1, 12.3, 12.5], "optB88-vdW": [-0.17, 0.12, 12.3, 12.5, 12.6], "RPBE": [-0.15, 0.12, 12.3, 12.5, 12.7], "bonds_at_the_saddle": "Ir–H 2.63 Å", "log10_prefactor": 13.6}, {"step": "Ir(CO)3* → Ir(CO)2* + CO*", "rev-vdW-DF2": [-0.28, 0.08, 12.1, 12.2, 12.3], "r²SCAN+rVV10": [-0.33, 0.08, 12.0, 12.2, 12.3], "optB88-vdW": [-0.31, 0.05, 12.4, 12.5, 12.6], "RPBE": [-0.39, 0.05, 12.4, 12.5, 12.6], "bonds_at_the_saddle": "Ir–C 2.45 Å", "log10_prefactor": 12.9}, {"step": "Ir(CO)2* → Ir(CO)* + CO*", "rev-vdW-DF2": [-0.04, 0.29, 9.3, 9.8, 10.2], "r²SCAN+rVV10": [-0.11, 0.22, 10.0, 10.4, 10.7], "optB88-vdW": [-0.03, 0.3, 9.2, 9.7, 10.1], "RPBE": [0.04, 0.43, 7.8, 8.6, 9.2], "bonds_at_the_saddle": "Ir–C 2.98 Å", "log10_prefactor": 12.4}, {"step": "Ir(CO)* → Ir* + CO*", "rev-vdW-DF2": [0.11, 0.48, 7.4, 8.2, 8.8], "r²SCAN+rVV10": [0.08, 0.45, 7.6, 8.4, 9.0], "optB88-vdW": [0.12, 0.52, 6.9, 7.9, 8.5], "RPBE": [0.26, 0.73, 4.7, 6.0, 7.0], "bonds_at_the_saddle": "Ir–C 2.27 Å", "log10_prefactor": 12.4}, {"step": "CO* → CO(g)", "times": "4", "rev-vdW-DF2": [2.18, 2.18, -6.5, -2.7, 0.0], "r²SCAN+rVV10": [2.43, 2.43, -9.2, -4.8, -1.8], "optB88-vdW": [2.13, 2.13, -6.0, -2.3, 0.4], "RPBE": [1.8, 1.8, -2.5, 0.7, 2.9], "log10_prefactor": 16.5}, {"step": "2 H* → H2*", "times": "1/2", "rev-vdW-DF2": [0.96, 1.01, 4.0, 6.0, 7.3], "r²SCAN+rVV10": [1.18, 1.19, 2.2, 4.4, 6.0], "optB88-vdW": [0.88, 0.95, 4.7, 6.5, 7.8], "RPBE": [0.77, 0.93, 4.9, 6.7, 7.9], "bonds_at_the_saddle": "H–H 0.76 Å", "log10_prefactor": 14.9}, {"step": "H2* → H2(g)", "times": "1/2", "rev-vdW-DF2": [0.05, 0.05, 11.1, 11.0, 11.0], "r²SCAN+rVV10": [0.06, 0.06, 11.0, 10.9, 10.9], "optB88-vdW": [0.06, 0.06, 11.0, 10.9, 10.9], "RPBE": [-0.02, 0.0, 11.8, 11.6, 11.5], "log10_prefactor": 11.4}, {"step": "Ir* → Ir(s)", "reaction_energy_eV": {"rev-vdW-DF2": -1.83, "r²SCAN+rVV10": -1.93, "optB88-vdW": -1.73, "RPBE": -1.72}}]}]}, "competing_reactions": {"fastest_steps_of_each_reactant_and_ligand": {"CH3OH*": [{"step": "CH3OH* → CH3OH(g)", "rev-vdW-DF2": [0.71, 0.71, 9.6, 10.7, 11.4], "r²SCAN+rVV10": [0.9, 0.9, 7.5, 9.0, 10.0], "optB88-vdW": [0.73, 0.73, 9.4, 10.5, 11.3], "RPBE": [0.04, 0.04, 13.0, 13.1, 13.1], "log10_prefactor": 16.9}, {"step": "CH3OH* → CH2OH* + H*", "rev-vdW-DF2": [-0.22, 0.72, 6.8, 7.9, 8.7], "r²SCAN+rVV10": [-0.32, 0.75, 6.5, 7.7, 8.5], "optB88-vdW": [-0.16, 0.81, 5.9, 7.1, 8.1], "RPBE": [-0.01, 0.75, 6.5, 7.7, 8.5], "bonds_at_the_saddle": "C–H 1.53 Å", "log10_prefactor": 14.3}, {"step": "CH3OH* → CH3O* + H*", "rev-vdW-DF2": [0.16, 0.7, 6.9, 7.8, 8.5], "r²SCAN+rVV10": [0.09, 0.77, 6.2, 7.2, 8.0], "optB88-vdW": [0.17, 0.73, 6.6, 7.6, 8.3], "RPBE": [0.36, 0.81, 5.7, 6.9, 7.7], "bonds_at_the_saddle": "O–H 1.46 Å", "log10_prefactor": 14.0}], "CO*": [{"step": "CO* → CO(g)", "values": "as above"}, {"step": "CO* → C* + O*", "rev-vdW-DF2": [1.25, 3.12, -20.5, -14.8, -10.8], "r²SCAN+rVV10": [1.18, 3.24, -21.8, -15.9, -11.8], "optB88-vdW": [1.36, 3.23, -21.7, -15.8, -11.7], "RPBE": [1.66, 3.49, -24.5, -18.1, -13.6], "bonds_at_the_saddle": "C–O 1.82 Å", "log10_prefactor": 12.6}]}, "the_precursor_alone": {"about": "One dose and purge of the precursor on the clean face at 400 °C, in rev-vdW-DF2's simulation.", "gases_given_off_less_taken_up_per_nm2": {"CO(g)": 460000, "IrH(CO)4(g)": -120000, "H2(g)": 58000}, "left_on_each_nm2": {}, "one_of_its_routes": "IrH(CO)4(g) → Ir(s) + 4 CO(g) + 1/2 H2(g)", "steps": [{"step": "IrH(CO)4(g) → IrH(CO)2* + 2 CO*", "values": "as above"}, {"step": "IrH(CO)2* → Ir(CO)2* + H*", "rev-vdW-DF2": [0.05, 0.18, 10.9, 11.2, 11.4], "r²SCAN+rVV10": [0.06, 0.18, 10.9, 11.1, 11.4], "optB88-vdW": [0.02, 0.2, 10.7, 11.0, 11.2], "RPBE": [0.03, 0.31, 9.5, 10.0, 10.4], "bonds_at_the_saddle": "Ir–H 2.36 Å", "log10_prefactor": 12.8}, {"step": "Ir(CO)2* → Ir(CO)* + CO*", "values": "as above"}, {"step": "Ir(CO)* → Ir* + CO*", "values": "as above"}, {"step": "CO* → CO(g)", "times": "4", "values": "as above"}, {"step": "2 H* → H2*", "times": "1/2", "values": "as above"}, {"step": "H2* → H2(g)", "times": "1/2", "values": "as above"}, {"step": "Ir* → Ir(s)", "values": "as above"}]}, "by_thermodynamics": {"about": "Each reactant's most favourable overall reaction by itself or with the film, whatever its rate, among the calculated solids and this network's gases, by rev-vdW-DF2's free energy at 300 °C.", "IrH(CO)4": {"reaction": "IrH(CO)4(g) → Ir(s) + 7/4 C(s) + 2 CO2(g) + 1/4 CH4(g)", "electronic energy, and free energy at 200, 300 and 400 °C with each gas at 1 bar, in eV": {"rev-vdW-DF2": [-2.73, -2.99, -3.06, -3.13], "r²SCAN+rVV10": [-2.81, -3.07, -3.14, -3.21], "optB88-vdW": [-2.6, -2.86, -2.94, -3.01], "RPBE": [-2.0, -2.26, -2.33, -2.4]}, "agreement": "The functionals agree on the sign at 300 °C, where they differ by up to 0.81 eV, or 28% of its mean size."}, "CH3OH": {"reaction": "CH3OH(g) → 1/4 CO2(g) + 3/4 CH4(g) + 1/2 H2O(g)", "electronic energy, and free energy at 200, 300 and 400 °C with each gas at 1 bar, in eV": {"rev-vdW-DF2": [-0.68, -0.99, -1.04, -1.09], "r²SCAN+rVV10": [-0.7, -1.01, -1.06, -1.11], "optB88-vdW": [-0.68, -0.99, -1.04, -1.1], "RPBE": [-0.78, -1.09, -1.15, -1.2]}, "agreement": "The functionals agree on the sign at 300 °C, where they differ by up to 0.11 eV, or 10% of its mean size."}}, "decomposition_in_the_gas": {"method": "Single points in Gaussian bases in our DFT code, on PBE0-D3(BJ) structures, for the single steps that a search with the learned potential OrbMol-v2 found likeliest. Saddles have transition-state theory's rates, and bonds that break without one a ceiling, from rejoining at every collision. The rates are for 10 Pa of the vapour in 100 Pa of N2, and are forward ones alone, so less is lost where the products rejoin. Surfaces, chains and routes of several steps aren't counted, and can be far faster. Against 5 measured rates of silanes' and aluminium alkyls' eliminations at high pressure, the rates were off by a mean factor of 18.1 in ωB97M-V, 19.8 in PBE0-D3(BJ) and 86.0 in r²SCAN-D4. As free-energy barriers, in ωB97M-V, 8 differences between them of over 0.2 eV (0.68 on average) were 29% off, and 100% had the right sign. So ωB97M-V missed our pass mark (tenfold, with differences under 50% off and 85% right in sign). No transition metal's rate was checked, nor the slowing at low pressure. These rates aren't in the simulation.", "IrH(CO)4": {"fastest_at_400_°C": "IrH(CO)4 → IrH(CO)3 + CO", "log10 of a ceiling on the calculated channels' forward rate per second at 200, 300 and 400 °C": {"ωB97M-V": [4.3, 5.4, 6.0], "PBE0-D3(BJ)": [3.1, 4.5, 5.4], "r²SCAN-D4": [2.6, 4.2, 5.2], "ωB97M(2)": [3.8, 5.0, 5.8], "CCSD(T)": [4.7, 5.6, 6.1]}}, "CH3OH": {"fastest_at_400_°C": "CH3OH → CH3 + OH", "log10 of a ceiling on the calculated channels' forward rate per second at 200, 300 and 400 °C": {"ωB97M-V": [-27.2, -20.1, -15.0], "PBE0-D3(BJ)": [-26.3, -19.3, -14.4], "r²SCAN-D4": [-24.5, -17.9, -13.2], "ωB97M(2)": [-27.5, -20.3, -15.2], "CCSD(T)": [-26.8, -19.7, -14.8]}}}}, "simulated_growth": {"about": "Simulated every 25 °C. Growth is the metal's atoms a nm² in the last cycle, and counts from 0.15. It's unlimited, as in chemical vapour deposition, if it's over 30 or if a dose of the precursor by itself still deposits over a quarter as much after 200 to 1,900 s of it, on the shared steps, which lack any traps or routes that this cycle's add. That deposit may then still be changing, by tenfold or more. What one reactant deposits otherwise is named at about that share, and etching is a net loss of the metal. Such rates assume an endless supply of gas. Self-limited growth needn't be saturated, since the cycle may clear the residues that stop a reactant by itself. A window is where growth is self-limited, the metal's share of the deposit is within 9 at.% of the film's, the precursor doesn't go on depositing with its residues, and no foreign solid is named. One is named only if it's favoured at the end of every dose (in unlimited growth, of the precursor's), among the elements and the incomplete set of compounds, nearly all binary, that were calculated. The face also has to hold over one atom a nm² of each of its foreign elements, even if only in whole ligands, so a solid may be favoured within a window too. Of several, the one that gains most for each of its atoms is named, though another may be more stable. All four functionals put every checked deposition from a halide, a carbonyl or RuO4 too far uphill, by about half of its enthalpy's mean size, so a lack of growth, or etching, may be false even where they agree.", "doubt": "The precursor's carbon has no sink in the model's main runs, so any that stays shuts the face, and limits the growth by assumption. A lack of deposition by the precursor alone, or a window's upper end, is therefore no sign that it's stable. In the other limit, if its carbon can also become graphite with no barrier, which may be too easy, the precursor alone first goes on depositing at 75 °C in rev-vdW-DF2. Only bare C atoms and chains become graphite, so any other fragments can jam the face, and delay that by over 100 K.", "rev-vdW-DF2": {"outcomes": {"50 °C": "no growth of Ir", "75 to 650 °C": "unlimited growth, with solid C favoured"}, "°C": [100, 150, 200, 250, 300, 350, 400], "Ir in a cycle": [4.5, 88, 1800, 20000, 110000, 120000, 120000], "Ir from the precursor alone, with no sink for its carbon": [3.6, 88, 1800, 20000, 120000, 120000, 120000], "Ir from the precursor alone, if its residues can form solids, and its carbon graphite, with no barrier": [3.6, 88, 1800, 20000, 120000, 120000, 120000], "C left in broken ligands by its first dose": [0, 0, 0, 0, 0, 0, 0], "at_50_°C_where_the_cycles_give_no_growth": {"left_on_each_nm2": {"Ir(CO)3*": 3.0, "H*": 0.59, "CO*": 0.33}, "most_limiting_step": "CO* → CO(g), in the dose and purge of IrH(CO)4. Its barrier on the bare face is 2.18 eV. Made ten times faster both ways, it raises the growth a few cycles later from 0.1 to 0.42, the most of 5 tried that pile up no residue. Over the last 20 of 200 more cycles the mean growth is 0.42 with that haste, and 0.1 without."}}, "r²SCAN+rVV10": {"outcomes": {"50 to 75 °C": "no growth of Ir", "100 to 650 °C": "unlimited growth, with solid C favoured"}, "°C": [100, 150, 200, 250, 300, 350, 400], "Ir in a cycle": [3.0, 15, 310, 4100, 34000, 120000, 120000], "Ir from the precursor alone, with no sink for its carbon": [1.9, 15, 310, 4200, 34000, 120000, 120000], "Ir from the precursor alone, if its residues can form solids, and its carbon graphite, with no barrier": [1.9, 15, 310, 4200, 34000, 120000, 120000], "C left in broken ligands by its first dose": [0, 0, 0, 0, 0, 0, 0], "at_75_°C_where_the_cycles_give_no_growth": {"left_on_each_nm2": {"Ir(CO)3*": 2.8, "H*": 2.5, "CO*": 0.91, "IrH(CO)3*": 0.071}, "most_limiting_step": "CO* → CO(g), in the dose and purge of IrH(CO)4. Its barrier on the bare face is 2.43 eV. Made ten times faster both ways, it raises the growth a few cycles later from 0.091 to 0.43, the most of 5 tried that pile up no residue. Over the last 20 of 200 more cycles the mean growth is 1.4 with that haste, and 0.091 without."}}, "optB88-vdW": {"outcomes": {"50 °C": "no growth of Ir", "75 to 650 °C": "unlimited growth, with solid C favoured"}, "°C": [100, 150, 200, 250, 300, 350, 400], "Ir in a cycle": [6.8, 160, 3100, 32000, 130000, 120000, 120000], "Ir from the precursor alone, with no sink for its carbon": [6.0, 160, 3100, 32000, 130000, 120000, 120000], "Ir from the precursor alone, if its residues can form solids, and its carbon graphite, with no barrier": [6.0, 160, 3100, 32000, 130000, 120000, 120000], "C left in broken ligands by its first dose": [0, 0, 0, 0, 0, 0, 0], "at_50_°C_where_the_cycles_give_no_growth": {"left_on_each_nm2": {"Ir(CO)3*": 2.8, "CO*": 0.44, "Ir(CO)2*": 0.2, "H*": 0.2}, "most_limiting_step": "CO* → CO(g), in the dose and purge of IrH(CO)4. Its barrier on the bare face is 2.13 eV. Made ten times faster both ways, it raises the growth a few cycles later from 0.15 to 0.71, the most of 5 tried that pile up no residue. Over the last 20 of 200 more cycles the mean growth is 0.71 with that haste, and 0.15 without."}}, "RPBE": {"outcomes": {"50 °C": "no growth of Ir", "75 to 575 °C": "unlimited growth, with solid C favoured", "600 to 650 °C": "unlimited growth"}, "°C": [100, 150, 200, 250, 300, 350, 400], "Ir in a cycle": [5.0, 110, 2100, 23000, 120000, 120000, 120000], "Ir from the precursor alone, with no sink for its carbon": [3.5, 110, 2100, 23000, 120000, 120000, 120000], "Ir from the precursor alone, if its residues can form solids, and its carbon graphite, with no barrier": [3.5, 110, 2100, 23000, 120000, 120000, 120000], "C left in broken ligands by its first dose": [0, 0, 0, 0, 0, 0, 0], "at_50_°C_where_the_cycles_give_no_growth": {"left_on_each_nm2": {"Ir(CO)2*": 3.7, "H*": 0.08, "CO*": 0.053}, "most_limiting_step": "Ir(CO)* → Ir* + CO*, in the dose and purge of IrH(CO)4. Its barrier on the bare face is 0.73 eV. Made ten times faster both ways, it raises the growth a few cycles later from 0.058 to 0.18, the most of 6 tried that pile up no residue. Over the last 20 of 200 more cycles the mean growth is 0.18 with that haste, and 0.058 without. It makes a bare adatom, which real growth may not need."}}, "rev-vdW-DF2, if every adsorbate crowds every other": {"50 °C": "no growth of Ir", "75 to 125 °C": "unlimited growth", "150 to 325 °C": "unlimited growth, with solid C favoured", "350 °C": "unlimited growth", "375 to 650 °C": "unlimited growth, with solid C favoured"}}, "one_simulated_cycle": {"about": "Cycle 62 of rev-vdW-DF2's simulation at 75 °C, on each nm². Only the largest amounts are given.", "doses": [{"dose": "IrH(CO)4", "gases_given_off_less_taken_up": {"CO(g)": 5.6, "IrH(CO)4(g)": -1.4, "H2(g)": 0.52}, "left_after_its_purge": {"Ir(CO)3*": 2.4, "CO*": 2.0, "H*": 0.6, "Ir(CO)2*": 0.056}}, {"dose": "CH3OH", "gases_given_off_less_taken_up": {"H2(g)": 0.17, "CO(g)": 0.0078}, "left_after_its_purge": {"CO*": 3.8, "Ir(CO)3*": 1.8, "H*": 0.26}}]}, "simulated_window_up_to_400_°C": {"rev-vdW-DF2": "none", "r²SCAN+rVV10": "none", "optB88-vdW": "none", "RPBE": "none", "agreement": "No functional has one.", "rev-vdW-DF2, if every adsorbate crowds every other": "none"}}